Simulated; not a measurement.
{"material": "amorphous SiO₂/largely crystalline HfO₂ with an oxide layer of 75% Sc and 25% Ta", "family": "dipole layers between amorphous silica and largely crystalline hafnia", "design": {"dopant": "Ta", "codopant": "Sc", "share": 75}, "added_cations_1e14_per_cm2": {"Sc": 5.44, "Ta": 1.81}, "method": "Learned potentials made this structure. NEP89 quenched the two films, and PET-MAD relaxed them, and then, with every mass set to 25 u, melted the middle of the stack at 5000 K, held it at 3200 K for 4.5 ps, cooled it to 1400 K in 9 ps and then to 100 K, and relaxed it. r²SCAN at 500 eV (PAW, Γ point, dipole correction) then relaxed it for up to 12 steps, towards 0.12 eV/Å. Atoms tagged 0 stayed where the potentials put them, and those tagged 2 moved as one body. The undoped stacks' and crystalline oxides' values were calculated beforehand in the DFT code, with the same PAW files. A threshold shift is the vacuum step of a blank, which is the same stack with a layer of HfO₂, less this stack's.", "check_against_measurements": "This method missed its check: for six elements, differences between mean shifts were 0.32 V off, where 0.25 was allowed and predicting no change gives 0.44. That supports a large change's direction, and not its size. The other quantities are unchecked. Measured with Sc alone, in other stacks: −0.05 V for a whole film of its oxide, with fixed charge taken out (Adachi et al., ECS Transactions 11(4), 157, 2007).", "limits": "There is no silicon channel, gate metal or fixed charge, and the layer was put at the interface by hand. The potentials have no explicit long-range electrostatics. PET-MAD's energies favour large dipoles more than r²SCAN's do, so it probably exaggerates differences between layers. The slab's free faces can set its gap. The melt's height is fixed by an assumed volume for each oxide, which the added thickness mostly repeats.", "note": "This is one small glass. Its step scatters from glass to glass by 0.6 to 1.2 V, depending on the layer, so only the mean of many is a prediction. A state's shares are as the DFT code divides it among the atoms, and another division would give other shares.", "zero_of_the_shifts": "The blank only adds HfO₂ to HfO₂, which should shift nothing, yet its vacuum step lies 0.26 ± 0.05 V from that of the stack with no layer, for an unknown cause. So the zero of these shifts is unsure by about that much, and those from the blank were mostly more negative than the measured ones. This layer's mean shift is negative from the blank and positive from the stack with no layer, so the calculation doesn't show which way it moves a threshold.", "threshold_shift_of_all_cells_V": {"mean": -0.131, "standard_error": 0.081, "cells": 126, "mean_from_the_stack_with_no_layer": 0.129}, "r2SCAN": {"vacuum_step_hafnia_less_silica_eV": -1.066, "slab_gap_eV": 4.079, "highest_filled_state_shares": {"Si": 0.0, "O": 0.95, "Hf": 0.04, "Sc": 0.0, "Ta": 0.0}, "lowest_empty_state_shares": {"Si": 0.01, "O": 0.35, "Hf": 0.1, "Sc": 0.05, "Ta": 0.5}, "threshold_shift_V": -0.718, "largest_force_left_eV_per_angstrom": 0.085, "dopants": {"Sc": {"effective_coordination_number": 4.76, "oxygen_bond_angstrom": 2.077, "share_of_its_oxygens_on_Si": 0.58, "share_of_its_oxygens_on_Hf": 0.5}, "Ta": {"effective_coordination_number": 5.46, "oxygen_bond_angstrom": 1.963, "share_of_its_oxygens_on_Si": 0.18, "share_of_its_oxygens_on_Hf": 0.73}}, "Si_O_Si_bridges": 41, "oxygens_on_one_Si": 14, "O_O_bonds": 0}, "structure_from_the_learned_potentials": {"cell_angstrom": [10.5, 10.5, 29.0], "elements": "Si Si Si O O Si O Si O O O O O Si O Si O Si O O O Si O O Si O O O O O Si Si Si O Si Si O Si O O O O Si O Si O O O O O Si Si O O O Si Si O O O Si O O Si O O O O O O O O O O Hf O Hf Hf Hf O O Hf O O O O O O Hf Hf O Hf Hf O O Hf Hf O O Hf Hf Hf O O O Hf O Hf O Hf Hf O O O O O Hf O O Hf O O O O O O O O O O Hf O O O O O Hf O O Hf O O O Hf O Sc Sc O O Ta Sc O Ta O O O O O Sc O O O O Sc O Sc", "tags": "0111111110000101010111011111001000110011111001111100000000010000100101112111222211211221122121221212212121112212111211221111212112112221212222211111111111111111111111", "positions_angstrom": [[6.223, 4.49, 6.596], [6.273, 4.437, 9.737], [8.572, 3.173, 11.222], [2.438, 3.058, 11.106], [0.336, 0.755, 13.315], [9.846, 5.484, 12.644], [1.077, 4.799, 9.541], [9.74, 8.426, 12.529], [9.682, 6.91, 11.903], [4.187, 0.811, 5.946], [7.568, 8.087, 6.048], [6.368, 3.982, 8.124], [7.666, 4.291, 5.849], [3.127, 7.343, 11.773], [9.73, 7.758, 7.529], [4.762, 4.205, 15.092], [4.166, 2.169, 8.14], [9.456, 1.5, 13.552], [9.373, 4.705, 7.783], [8.697, 1.852, 12.135], [4.028, 2.737, 15.115], [2.86, 1.474, 11.21], [4.89, 8.663, 6.401], [2.523, 8.498, 10.852], [7.542, 9.797, 14.04], [6.786, 6.001, 9.992], [6.669, 8.781, 10.636], [8.48, 0.558, 14.503], [3.679, 10.112, 8.24], [10.27, 10.38, 7.256], [6.941, 9.353, 9.102], [9.988, 9.17, 8.27], [6.169, 7.696, 6.857], [6.127, 0.39, 8.421], [6.338, 7.209, 11.059], [1.749, 4.532, 11.014], [9.416, 6.224, 5.499], [9.2, 7.764, 5.994], [6.087, 4.112, 14.1], [4.994, 4.366, 10.728], [2.707, 5.791, 11.418], [1.729, 0.548, 10.498], [1.333, 9.486, 10.421], [8.571, 9.499, 8.947], [10.389, 3.931, 8.796], [4.692, 7.192, 11.34], [7.204, 3.28, 10.426], [9.7, 3.232, 10.077], [0.058, 9.239, 11.392], [6.072, 10.322, 13.731], [9.216, 4.729, 6.153], [3.746, 9.859, 6.619], [6.428, 7.874, 8.48], [5.076, 3.48, 5.991], [2.205, 9.547, 6.079], [0.645, 10.102, 5.923], [0.906, 2.618, 6.254], [0.977, 9.071, 8.89], [0.717, 1.18, 5.451], [3.858, 5.264, 14.231], [3.995, 2.358, 6.52], [5.842, 6.102, 6.558], [2.51, 2.918, 6.128], [4.596, 0.791, 8.902], [4.278, 1.089, 10.45], [0.59, 2.769, 7.874], [10.373, 3.712, 5.577], [3.101, 0.989, 12.725], [10.183, 8.895, 5.228], [6.692, 6.541, 12.498], [9.696, 5.73, 14.238], [4.933, 7.404, 15.648], [9.867, 4.667, 21.95], [3.295, 0.259, 15.314], [10.344, 7.172, 15.79], [1.164, 6.054, 19.98], [1.118, 0.532, 22.243], [6.367, 8.44, 23.34], [2.863, 3.194, 23.342], [6.367, 9.914, 21.95], [1.132, 3.323, 19.538], [9.958, 1.839, 19.659], [6.367, 1.942, 21.757], [1.204, 0.816, 20.188], [6.182, 8.795, 17.823], [4.615, 1.897, 23.715], [1.117, 1.902, 23.715], [4.549, 0.733, 20.126], [6.264, 1.985, 19.586], [9.867, 3.196, 23.342], [2.868, 9.917, 21.956], [9.849, 7.356, 19.497], [6.364, 3.192, 23.342], [6.332, 6.276, 18.06], [1.117, 7.15, 23.716], [9.87, 8.445, 23.344], [4.57, 10.006, 18.458], [2.867, 1.944, 21.757], [3.07, 5.941, 18.204], [4.617, 0.53, 22.242], [4.615, 5.779, 22.235], [6.511, 7.53, 19.703], [6.37, 7.19, 21.753], [4.483, 3.3, 19.911], [8.113, 1.897, 23.713], [1.036, 9.652, 17.654], [2.798, 0.834, 18.035], [2.75, 2.136, 19.681], [8.118, 7.147, 23.709], [1.116, 5.784, 22.239], [8.101, 4.889, 17.956], [1.113, 4.344, 23.768], [8.058, 1.143, 20.098], [8.063, 3.586, 16.379], [0.923, 3.247, 16.686], [4.616, 4.338, 23.763], [1.314, 4.795, 18.08], [2.986, 8.79, 18.001], [9.873, 1.946, 21.758], [2.868, 8.443, 23.342], [4.68, 8.538, 19.897], [6.514, 3.832, 18.756], [8.156, 5.926, 19.968], [5.788, 1.038, 17.944], [8.115, 4.34, 23.764], [9.24, 3.248, 18.472], [9.869, 9.917, 21.955], [8.218, 8.48, 19.713], [1.499, 8.559, 15.862], [6.366, 4.664, 21.95], [2.827, 7.459, 19.604], [3.148, 3.444, 17.882], [4.618, 7.145, 23.709], [2.866, 7.194, 21.755], [9.878, 7.196, 21.756], [1.026, 8.574, 19.5], [8.116, 5.779, 22.238], [9.984, 8.318, 17.445], [2.864, 4.666, 21.953], [8.117, 0.529, 22.242], [4.619, 9.587, 23.767], [8.116, 9.589, 23.768], [1.119, 9.592, 23.772], [2.518, 1.954, 16.379], [9.988, 5.828, 17.935], [4.544, 0.975, 14.047], [5.146, 5.244, 12.496], [8.01, 6.226, 16.159], [7.528, 8.726, 15.278], [6.55, 7.569, 16.429], [2.989, 6.983, 15.203], [1.401, 5.994, 16.082], [4.692, 4.684, 18.555], [2.85, 7.712, 13.324], [4.705, 5.951, 20.071], [10.122, 0.698, 18.034], [9.52, 2.839, 14.466], [8.611, 4.445, 12.296], [8.112, 4.415, 14.659], [0.91, 0.716, 15.96], [8.294, 9.101, 12.767], [5.064, 4.664, 16.589], [0.631, 4.635, 12.19], [9.698, 2.22, 16.558], [10.47, 8.384, 13.984], [1.51, 10.068, 14.369]]}, "structure_after_r2SCAN": {"cell_angstrom": [10.5, 10.5, 29.0], "elements": "Si Si Si O O Si O Si O O O O O Si O Si O Si O O O Si O O Si O O O O O Si Si Si O Si Si O Si O O O O Si O Si O O O O O Si Si O O O Si Si O O O Si O O Si O O O O O O O O O O Hf O Hf Hf Hf O O Hf O O O O O O Hf Hf O Hf Hf O O Hf Hf O O Hf Hf Hf O O O Hf O Hf O Hf Hf O O O O O Hf O O Hf O O O O O O O O O O Hf O O O O O Hf O O Hf O O O Hf O Sc Sc O O Ta Sc O Ta O O O O O Sc O O O O Sc O Sc", "tags": "0111111110000101010111011111001000110011111001111100000000010000100101112111222211211221122121221212212121112212111211221111212112112221212222211111111111111111111111", "positions_angstrom": [[6.223, 4.49, 6.596], [6.306, 4.425, 9.722], [8.578, 3.086, 11.175], [2.506, 3.049, 11.037], [0.38, 0.572, 13.163], [9.919, 5.382, 12.565], [1.086, 4.8, 9.505], [9.826, 8.301, 12.456], [9.737, 6.794, 11.811], [4.187, 0.811, 5.946], [7.568, 8.087, 6.048], [6.368, 3.982, 8.124], [7.666, 4.291, 5.849], [3.199, 7.342, 11.682], [9.73, 7.758, 7.529], [4.877, 4.066, 14.949], [4.166, 2.169, 8.14], [9.535, 1.364, 13.423], [9.373, 4.705, 7.783], [8.721, 1.739, 12.038], [4.152, 2.598, 14.95], [2.866, 1.46, 11.177], [4.89, 8.663, 6.401], [2.671, 8.548, 10.771], [7.64, 9.681, 13.928], [6.857, 5.975, 9.975], [6.691, 8.782, 10.626], [8.556, 0.453, 14.404], [3.679, 10.112, 8.24], [10.27, 10.38, 7.256], [6.942, 9.361, 9.097], [9.988, 9.17, 8.27], [6.169, 7.696, 6.857], [6.127, 0.39, 8.421], [6.403, 7.198, 11.028], [1.807, 4.519, 10.948], [9.416, 6.224, 5.499], [9.2, 7.764, 5.994], [6.187, 4.005, 13.945], [5.014, 4.361, 10.684], [2.717, 5.817, 11.318], [1.739, 0.552, 10.44], [1.41, 9.473, 10.387], [8.571, 9.499, 8.947], [10.389, 3.931, 8.796], [4.758, 7.143, 11.27], [7.203, 3.234, 10.402], [9.712, 3.195, 10.048], [0.186, 9.11, 11.363], [6.169, 10.187, 13.595], [9.216, 4.729, 6.153], [3.746, 9.859, 6.619], [6.428, 7.874, 8.48], [5.076, 3.48, 5.991], [2.205, 9.547, 6.079], [0.645, 10.102, 5.923], [0.906, 2.618, 6.254], [0.977, 9.071, 8.89], [0.717, 1.18, 5.451], [3.948, 5.149, 14.147], [3.995, 2.358, 6.52], [5.842, 6.102, 6.558], [2.51, 2.918, 6.128], [4.596, 0.791, 8.902], [4.303, 1.07, 10.454], [0.59, 2.769, 7.874], [10.373, 3.712, 5.577], [3.079, 0.936, 12.682], [10.183, 8.895, 5.228], [6.755, 6.545, 12.471], [9.803, 5.598, 14.156], [5.07, 7.269, 15.49], [10.047, 4.487, 21.754], [3.451, 0.096, 15.173], [10.465, 7.009, 15.681], [1.339, 5.87, 19.782], [1.298, 0.352, 22.048], [6.547, 8.26, 23.144], [3.043, 3.014, 23.147], [6.547, 9.734, 21.755], [1.306, 3.141, 19.344], [10.129, 1.673, 19.469], [6.546, 1.762, 21.562], [1.378, 0.632, 19.986], [6.343, 8.627, 17.663], [4.795, 1.717, 23.52], [1.297, 1.722, 23.52], [4.728, 0.554, 19.928], [6.433, 1.801, 19.389], [10.046, 3.016, 23.147], [3.048, 9.737, 21.761], [10.017, 7.19, 19.321], [6.544, 3.013, 23.146], [6.478, 6.107, 17.899], [1.297, 6.97, 23.52], [10.05, 8.265, 23.149], [4.728, 9.837, 18.264], [3.047, 1.764, 21.561], [3.249, 5.772, 18.007], [4.796, 0.35, 22.046], [4.794, 5.599, 22.04], [6.67, 7.367, 19.527], [6.55, 7.011, 21.558], [4.654, 3.12, 19.739], [8.292, 1.718, 23.518], [1.195, 9.498, 17.509], [2.947, 0.657, 17.85], [2.917, 1.964, 19.495], [8.298, 6.967, 23.513], [1.296, 5.604, 22.044], [8.259, 4.721, 17.799], [1.293, 4.164, 23.573], [8.23, 0.97, 19.9], [8.189, 3.405, 16.233], [1.076, 3.096, 16.516], [4.795, 4.158, 23.568], [1.479, 4.64, 17.898], [3.16, 8.603, 17.802], [10.053, 1.766, 21.563], [3.047, 8.263, 23.147], [4.838, 8.378, 19.718], [6.683, 3.652, 18.594], [8.334, 5.753, 19.778], [5.947, 0.87, 17.742], [8.295, 4.16, 23.569], [9.411, 3.097, 18.304], [10.049, 9.737, 21.76], [8.382, 8.303, 19.549], [1.634, 8.427, 15.723], [6.546, 4.484, 21.755], [3.013, 7.281, 19.414], [3.321, 3.275, 17.702], [4.798, 6.965, 23.513], [3.045, 7.014, 21.56], [10.057, 7.016, 21.561], [1.209, 8.392, 19.329], [8.295, 5.599, 22.042], [10.126, 8.181, 17.317], [3.043, 4.486, 21.758], [8.296, 0.349, 22.047], [4.799, 9.407, 23.572], [8.295, 9.409, 23.572], [1.299, 9.412, 23.577], [2.659, 1.801, 16.212], [10.15, 5.677, 17.732], [4.641, 0.844, 13.883], [5.221, 5.233, 12.444], [8.134, 6.057, 16.012], [7.659, 8.59, 15.142], [6.688, 7.404, 16.266], [3.105, 6.909, 15.116], [1.553, 5.86, 15.94], [4.859, 4.501, 18.388], [2.929, 7.696, 13.238], [4.865, 5.786, 19.89], [10.284, 0.545, 17.846], [9.66, 2.707, 14.316], [8.668, 4.353, 12.244], [8.214, 4.266, 14.539], [1.058, 0.581, 15.776], [8.396, 9.009, 12.65], [5.248, 4.494, 16.432], [0.713, 4.548, 12.139], [9.849, 2.062, 16.381], [10.544, 8.231, 13.906], [1.629, 9.93, 14.208]]}, "run_times": ["melt and quench of 2 cells with the learned potential PET-MAD, 64 runs (166 atoms): 2,144 to 5,477 s each on 4 vCPUs (AMD EPYC, Intel Xeon).", "r²SCAN relaxation, 127 runs (166 atoms): 121 to 1,001 s each on 16 vCPUs (AMD EPYC, Intel Xeon).", "HSE06 single point, 4 runs (166 atoms): 422 to 528 s each on 16 vCPUs (AMD EPYC)."]}